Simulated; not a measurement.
{"formula": "C16H10O10Zn2", "space_group": "P-1", "property": "quasiparticle band gap", "method": {"name": "G₀W₀ from r²SCAN, without phonons or spin–orbit coupling, but for the values that name the coupling", "program": "dft", "known_error": "In our tests on 25 oxides such as SnO₂, CaO and LaAlO₃, G₀W₀ from r²SCAN missed 12 measured band gaps by 0.4 eV on average, either way, and lay 0.3 above 13 edges of absorption."}, "notes": ["For the gap with spin–orbit coupling, each band edge is moved as the coupling moves it in r²SCAN.", "Excitons absorb light below this gap: by some tens of meV in a covalent semiconductor, by up to several tenths of an eV in an oxide, and by 1 to 4 eV where molecular ions or separate groups, such as NO₂⁻ or VO₄³⁻, hold them.", "The DFT code gives the quasiparticle levels, and our own scripts extrapolate them in plane waves and k-points and interpolate them onto a denser mesh of k-points.", "Coordinates of k are in the reciprocal axes of the conventional cell."], "values": {"band_gap_eV": 4.63, "gap_type": "direct, or nearly so", "valence_top_at": "zone-boundary point k = (0.5, 0.5, 0)", "conduction_bottom_at": "zone-boundary point k = (0.5, 0.5, 0)", "least_direct_gap_eV": 4.63, "numerical_error_eV": 0.06, "quasiparticle_weight_at_valence_top": 0.79, "quasiparticle_weight_at_conduction_bottom": 0.8, "gap_between_the_same_states_in_r²SCAN_eV": 2.86, "gap_between_the_same_states_with_bare_exchange_eV": 8.9, "band_gap_with_spin_orbit_eV": 4.63, "least_direct_gap_with_spin_orbit_eV": 4.63}, "structure": {"cell": {"a": 4.753, "b": 6.597, "c": 11.752, "alpha": 83.16, "beta": 86.19, "gamma": 85.34}, "sites": [["Zn", "2i", 0.0562, 0.2578, 0.1378], ["H", "2i", 0.0635, 0.7904, 0.0626], ["H", "2i", 0.1223, 0.1563, 0.4678], ["H", "2i", 0.1426, 0.7002, 0.6348], ["H", "2i", 0.2811, 0.2008, 0.9397], ["H", "2i", 0.4397, 0.9751, 0.6071], ["C", "2i", 0.0995, 0.4442, 0.5404], ["C", "2i", 0.1924, 0.2387, 0.5338], ["C", "2i", 0.2028, 0.5404, 0.6273], ["C", "2i", 0.3529, 0.8939, 0.2135], ["C", "2i", 0.375, 0.1352, 0.6117], ["C", "2i", 0.3839, 0.4373, 0.7062], ["C", "2i", 0.4721, 0.2309, 0.6992], ["C", "2i", 0.498, 0.4414, 0.2114], ["O", "2i", 0.0967, 0.2585, 0.9722], ["O", "2i", 0.1736, 0.0287, 0.25], ["O", "2i", 0.2376, 0.4748, 0.1965], ["O", "2i", 0.352, 0.6973, 0.8348], ["O", "2i", 0.3928, 0.8675, 0.1093]], "relaxed_in": "r²SCAN+rVV10", "starting_structure": "a measured one from the Crystallography Open Database"}, "ground_state": {"method": "r²SCAN+rVV10", "program": "dft", "energy_above_hull_meV_per_atom": 158, "band_gap_eV": 2.85, "magnetic_order": "none"}, "notes_on_the_results": {"notes": ["G₀W₀ starts from r²SCAN without rVV10, whose gap on this structure is 2.86 eV.", "Other k-points, in another valley or along a flat band, lie so near an edge in energy that whether the gap is direct is too close to tell. Taken at face value, the valence band is 0.01 eV lower at the zone-boundary point k = (0.5, 0.5, 0.5) than at the zone-boundary point k = (0.5, 0.5, 0), and the conduction band is about as high at the zone-boundary point k = (0.5, 0.5, 0.5) as at the zone-boundary point k = (0.5, 0.5, 0).", "On 18 k-points, with the screening and the empty bands cut off at 100 eV, G₀W₀'s gap is an unconverged 4.60 eV. Extrapolating the mesh, from 8 and 18 points, changes that by −0.01 eV. Extrapolating the basis, by runs with harder PAW files and cutoffs of up to 260 eV on a coarser mesh, and by a remainder that is fitted to higher cutoffs in small cells, changes it by +0.03 eV. An edge lies between the mesh's points, where the correction is interpolated. The numerical error is about ±0.06 eV, mostly from the basis.", "Spin–orbit coupling changes r²SCAN's gap by under 0.02 eV.", "The remaining notes are on the crystal's structure and ground state.", "Its volume ends 6% smaller than in the measured structure from which it began. The calculation leaves out thermal and zero-point expansion."]}, "run_times": {"this_property": ["G₀W₀@r²SCAN quasiparticle energies with their ground state, 3 runs (38 atoms): from 25 s (8 k-points, 906 bands, 100 eV screening cutoff) to 44 s (2 k-points, 3,553 bands, 260 eV screening cutoff) on 16 vCPUs, summing to 94 s.", "G₀W₀@r²SCAN quasiparticle energies with their ground state, 3 runs (38 atoms, 2 k-points): from 26 s (906 bands, 100 eV screening cutoff) to 80 s (1,839 bands, 165 eV screening cutoff) on 4 vCPUs (AMD EPYC), summing to 2.5 min.", "r²SCAN+rVV10 single point with band energies (38 atoms, 30 k-points, bands at 10 k-points): 24 s on 16 vCPUs (Intel Xeon).", "r²SCAN single point, 2 runs (38 atoms): 7 s (30 k-points) and 17 s (120 k-points) on 16 vCPUs (AMD EPYC).", "r²SCAN single point with band energies, 3 runs (38 atoms, 30 k-points): from 10 s (bands at 15 k-points) to 20 s (bands at 132 k-points) on 16 vCPUs (AMD EPYC), summing to 42 s.", "r²SCAN+SOC single point with band energies (38 atoms, 30 k-points, with a search for the band edges over many further k-points): 13 s on 16 vCPUs (AMD EPYC).", "Together these used 62 vCPU-minutes."]}}